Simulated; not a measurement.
{"material": "Pt3Ga", "space_group": "I4/mcm (140)", "method": "Plane-wave PAW DFT in our DFT code, on a perfect, fully ordered crystal, which may really be disordered, or stable only at another pressure or temperature. The main method, r²SCAN, relaxed it at 0 K within its space group, and searched its primitive cell for a lower electronic or magnetic state. Its Fermi surface is in r²SCAN, PBEsol, LAK (the meta-GGA of Lebeda, Aschebrock and Kümmel), HSE06 and r²SCAN with spin–orbit coupling, all from that structure and any moments, with no further search. Spin–orbit coupling is left out unless it's named. The interpolated bands were cut into sheets at a row of energies, for a thermal mean at 295 K, and Chambers's formula was summed over the electrons' semiclassical orbits on them, without magnetic breakdown. Except in any section on phonons, the scattering isn't calculated. Every state is assumed to have either the same mean free path λ or the same relaxation time, whose size then cancels from the weak-field Hall coefficient. In LAK and HSE06 the sheets are the program's coarser ones, since the run with the usual ones failed. The Hall tensors for assumed scattering in LAK and HSE06, at 295 K, and any bands' parts of them, come instead from further runs, in which our own code summed the weak-field limit of Chambers's formula over the sheets' triangles, with no orbits. Those sheets were cut at the usual accuracy, though in LAK and HSE06 without the program's optional refinement.", "definitions": "The Hall tensor R is that of E = (R B) × J, and is negative for electrons. Its mean is a third of its trace. The Hall density is 1/|eR|, from that mean, and counts the carriers only for a single round pocket. ρλ is the resistivity times an equal path, and its mean is that of the mean conductivity. The Hall mobility is the size of the mean R over the mean resistivity, so in an anisotropic metal it mixes directions. It's left out where the anisotropy is extreme, or puts it above the mobility for every choice of axes. The ballistic conductance is per area of the named plane. x lies along a, y in the plane of a and b, and z at right angles to both.", "tests": "Our tests, as shares of a Hall tensor's largest component (or of 0.5e-10 m³/C, if that is more), for assumed scattering: in the main method, finer meshes and sheets moved about 4,000 metals' tensors at 0 K by a median 0.3%, about one in 100 by over 10%, and the worst by 56%. Our own sum over the triangles stands in for the orbits where the usual sheets failed, where ρλ differs over tenfold between directions, or where the tensors at 0 and 295 K lie very far apart. In PBEsol, VASP with BoltzTraP2 repeated 131 cells of up to 8 atoms within a median 2.5% for equal paths and 5% for equal times, though a tenth were over about 20% off, and the worst 73%. The finer settings moved the mean transverse magnetoresistance at 100 T nm by a median 0.3% of itself and up to 20%, where it's over 0.001%. HSE06's k-mesh is twice as coarse as the others', and neither it nor the phonons' meshes were tested.", "lab_check": "Our Hall coefficients missed their lab check, which was fixed beforehand for equal paths. In 15 nonmagnetic compounds at room temperature, two of them silicides and none an aluminide, the main method's differed from the measured ones by a median 59%, with one sign wrong, and 5 of 14 elements' signs were wrong too. For equal times the compounds' differed by 57%, with no sign wrong. With the phonons' own scattering they differed by 39%, with no sign wrong, in the 14 that gave a value. Most of the measurements are of films or were read off figures, and three doubtful ones were left out. Other studies of three of our worst misses, which we looked for only afterwards, differ from those used by up to tenfold and lie nearer to ours, so these figures may overstate our errors up to twofold.", "series": ["The Ga–Pt system: Hall coefficients", "Crystals in I4/mcm with 2+4 Pt and 2 X in the primitive cell: Hall coefficients"], "doubts": ["Some of these results are doubtful; see the notes after them."], "with_the_phonons'_scattering": {"method": "The linearised Boltzmann equation was solved at 295 K, at each functional's own 0 K lattice and without spin–orbit coupling, with harmonic phonons and their couplings from density-functional perturbation theory. It leaves out thermal expansion, anharmonicity, defects and all other scattering. The mean free path is ρλ over the resistivity, averaged over three axes.", "no_result": {"r²SCAN": "Its harmonic phonons have imaginary modes, of up to 3.4i meV, beside which the scattering has no converged value."}}, "Hall_coefficient_at_295_K_for_assumed_scattering_1e-10_m3_C": {"r²SCAN": {"equal_mean_free_paths": {"field along a": -1.01, "field along c": -0.131, "mean": -0.714}, "equal_relaxation_times": {"field along a": 0.035, "field along c": 1.19, "mean": 0.42}}, "PBEsol": {"equal_mean_free_paths": {"field along a": -1.09, "field along c": -0.047, "mean": -0.741}, "equal_relaxation_times": {"field along a": -0.188, "field along c": 1.17, "mean": 0.263}}, "LAK": {"equal_mean_free_paths": {"field along a": -0.752, "field along c": 0.067, "mean": -0.479}, "equal_relaxation_times": {"field along a": 0.384, "field along c": 1.42, "mean": 0.729}}, "HSE06": {"equal_mean_free_paths": {"field along a": -0.886, "field along c": -0.19, "mean": -0.654}, "equal_relaxation_times": {"field along a": 0.192, "field along c": 1.16, "mean": 0.513}}, "r²SCAN with spin–orbit coupling": {"equal_mean_free_paths": {"field along a": -1.24, "field along c": 0.996, "mean": -0.494}, "equal_relaxation_times": {"field along a": -0.278, "field along c": 2.51, "mean": 0.651}}}, "its_mean_for_equal_paths": {"sign": "All 5 methods with a value have it negative, though they share that assumption.", "range_across_methods_1e-10_m3_C": 0.262, "as_percent_of_their_mean_size": 43.0, "equal_times_give_the_opposite_sign_in": ["r²SCAN", "PBEsol", "LAK", "HSE06", "r²SCAN with spin–orbit coupling"]}, "by_band_in_r²SCAN_for_equal_paths": {"about": "The bands near the Fermi level, upwards in energy, but for those with next to no part. Two that a screw axis sticks together on a face of the zone count as one.", "bands": [{"percent_of_the_conductivity": 0.1, "part_of_the_mean_Hall_coefficient_1e-10_m3_C": 0.035}, {"percent_of_the_conductivity": 46.3, "part_of_the_mean_Hall_coefficient_1e-10_m3_C": 0.59}, {"percent_of_the_conductivity": 53.6, "part_of_the_mean_Hall_coefficient_1e-10_m3_C": -1.34}]}, "magnetoresistance": {"about": "The rise of the resistivity in a field, in % and to no finer than 0.001, for equal paths. It depends only on the field times the path. A mean is over fields and currents along x, y and z. These values have no lab check.", "transverse_mean": {"r²SCAN": {"100 T nm": 1.4, "1000 T nm": 32.0}, "PBEsol": {"100 T nm": 1.3, "1000 T nm": 31.0}, "LAK": {"100 T nm": 1.5, "1000 T nm": 33.0}, "HSE06": {"100 T nm": 1.4, "1000 T nm": 31.0}, "r²SCAN with spin–orbit coupling": {"100 T nm": 0.74, "1000 T nm": 27.0}}, "longitudinal_mean": {"r²SCAN": {"100 T nm": 0.77, "1000 T nm": 18.0}, "PBEsol": {"100 T nm": 0.76, "1000 T nm": 18.0}, "LAK": {"100 T nm": 0.8, "1000 T nm": 18.0}, "HSE06": {"100 T nm": 0.83, "1000 T nm": 18.0}, "r²SCAN with spin–orbit coupling": {"100 T nm": 0.46, "1000 T nm": 17.0}}, "in_r²SCAN_at_100_T_nm": {"field along x": {"current along x": 0.7, "current along y": 1.2, "current along z": 1.2}, "field along y": {"current along x": 1.2, "current along y": 0.7, "current along z": 1.2}, "field along z": {"current along x": 1.7, "current along y": 1.7, "current along z": 0.92}}}, "Fermi_surface": {"r²SCAN": {"rho_lambda_1e-16_ohm_m2": {"along a": 12.2, "along c": 15.3, "mean": 13.1}, "mean_speed_1e5_m_s": 4.41, "ballistic_conductance_1e15_S_m2": {"(001)": 0.503, "(100)": 0.576, "(110)": 0.595, "(101)": 0.576, "(111)": 0.584}}, "PBEsol": {"rho_lambda_1e-16_ohm_m2": {"along a": 12.3, "along c": 15.3, "mean": 13.2}, "mean_speed_1e5_m_s": 4.09, "ballistic_conductance_1e15_S_m2": {"(001)": 0.501, "(100)": 0.572, "(110)": 0.591, "(101)": 0.572, "(111)": 0.58}}, "LAK": {"rho_lambda_1e-16_ohm_m2": {"along a": 12.1, "along c": 15.3, "mean": 13.0}, "mean_speed_1e5_m_s": 4.59, "ballistic_conductance_1e15_S_m2": {"(001)": 0.507, "(100)": 0.583, "(110)": 0.602, "(101)": 0.582, "(111)": 0.591}}, "HSE06": {"rho_lambda_1e-16_ohm_m2": {"along a": 12.3, "along c": 15.5, "mean": 13.2}, "mean_speed_1e5_m_s": 5.44, "ballistic_conductance_1e15_S_m2": {"(001)": 0.5, "(100)": 0.574, "(110)": 0.591, "(101)": 0.573, "(111)": 0.582}}, "r²SCAN with spin–orbit coupling": {"rho_lambda_1e-16_ohm_m2": {"along a": 12.8, "along c": 16.0, "mean": 13.7}, "mean_speed_1e5_m_s": 3.93, "ballistic_conductance_1e15_S_m2": {"(001)": 0.475, "(100)": 0.547, "(110)": 0.573, "(101)": 0.54, "(111)": 0.562}}}, "at_0_K": {"Hall_coefficient_1e-10_m3_C": {"r²SCAN": {"equal_mean_free_paths": {"field along a": -0.976, "field along c": -0.183, "mean": -0.712}, "equal_relaxation_times": {"field along a": 0.018, "field along c": 1.09, "mean": 0.375}}}, "largest_change_of_a_component_with_finer_meshes_and_sheets_in_r²SCAN": {"equal_mean_free_paths": {"1e-10_m3_C": 0.003, "percent_of_the_largest_component": 0.3}, "equal_relaxation_times": {"1e-10_m3_C": 0.003, "percent_of_the_largest_component": 0.3}}}, "copper_calculated_likewise": {"Hall_coefficient_at_295_K_1e-10_m3_C": {"with_the_phonons'_scattering": {"r²SCAN": -0.399, "PBEsol": -0.389, "RPBE": -0.477}, "equal_mean_free_paths": {"r²SCAN": -0.357, "PBEsol": -0.358, "LAK": -0.35, "HSE06": -0.375}, "equal_relaxation_times": {"r²SCAN": -0.452, "PBEsol": -0.453, "LAK": -0.444, "HSE06": -0.472}}, "transverse_magnetoresistance_at_100_T_nm_percent": {"r²SCAN": 0.027, "PBEsol": 0.027, "LAK": 0.027, "HSE06": 0.028}}, "structure_in_r²SCAN": {"conventional_cell": {"lengths_A": [5.496, 5.496, 7.9332], "angles_deg": [90.0, 90.0, 90.0]}, "primitive_vectors_A": [[-2.748, 2.748, 3.9666], [2.748, -2.748, 3.9666], [2.748, 2.748, -3.9666]], "fractional_sites": [["Pt", 0.25, 0.25, 0.0], ["Pt", 0.75, 0.75, 0.0], ["Pt", 0.7061, 0.2061, 0.9123], ["Pt", 0.2939, 0.7939, 0.0877], ["Pt", 0.2061, 0.2939, 0.5], ["Pt", 0.7939, 0.7061, 0.5], ["Ga", 0.75, 0.25, 0.5], ["Ga", 0.25, 0.75, 0.5]]}, "notes_on_the_results": {"doubts": ["In HSE06 the program warned of a possible lower state, with a gap or unpaired spins, though true metals can get that warning too. None was searched for.", "Its lattice has imaginary harmonic phonons at 295 K in r²SCAN, of up to 3.4i meV. Whether the real crystal keeps this structure wasn't calculated.", "The mean Hall coefficient's sign depends on the scattering: r²SCAN's for equal paths is the opposite of that for equal times, and so may be wrong."]}, "run_times": ["r²SCAN relaxation of the crystal, with a search for lower electronic states, in our DFT code (8 atoms): 437 s on 32 vCPUs (AMD EPYC).", "r²SCAN Fermi sheets at 295 K, with their orbits in a magnetic field, in our DFT code (8 atoms): 569 s on 16 vCPUs (AMD EPYC 9755).", "r²SCAN Fermi sheets at 0 K, with their orbits in a magnetic field, in our DFT code, 2 runs (8 atoms): 20 to 42 s each on 16 vCPUs (AMD EPYC 9R45).", "PBEsol Fermi sheets at 295 K, with their orbits in a magnetic field, in our DFT code (8 atoms): 145 s on 16 vCPUs (AMD EPYC).", "LAK Fermi sheets at 295 K, with their orbits in a magnetic field, in our DFT code, in which at least one calculation stopped for want of memory: 89 s on 16 vCPUs (AMD EPYC).", "LAK Fermi sheets at 295 K, with their orbits in a magnetic field, in our DFT code (8 atoms): 47 s on 16 vCPUs (AMD EPYC).", "HSE06 Fermi sheets at 295 K, with their orbits in a magnetic field, in our DFT code, in which at least one calculation stopped for want of memory: 138 s on 16 vCPUs (AMD EPYC).", "HSE06 Fermi sheets at 295 K, with their orbits in a magnetic field, in our DFT code (8 atoms): 45 s on 16 vCPUs (AMD EPYC).", "r²SCAN with spin–orbit coupling Fermi sheets at 295 K, with their orbits in a magnetic field, in our DFT code (8 atoms): 160 s on 16 vCPUs (AMD EPYC).", "r²SCAN phonons and their Hall coefficient, in our DFT code (8 atoms): 10,705 s on 32 vCPUs (Intel Xeon).", "LAK Fermi sheets at 295 K, for the sum over their triangles, in our DFT code (8 atoms): 44 s on 16 vCPUs (AMD EPYC).", "HSE06 Fermi sheets at 295 K, for the sum over their triangles, in our DFT code (8 atoms): 412 s on 16 vCPUs (Intel Xeon)."]}